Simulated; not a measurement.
{"formula": "LaInTe2", "space_group": "Amm2", "property": "Seebeck coefficient against doping and temperature", "of": {"carriers": "holes"}, "method": {"name": "Boltzmann equation at a constant relaxation time, on HSE06's bands with spin–orbit coupling, as our own script fitted them to its levels and r²SCAN's", "program": "The DFT code and BoltzTraP2 26.3.1", "known_error": "In our tests on 16 doped crystals with gaps under 1 eV in r²SCAN, it missed 66 measured coefficients by 20 μV/K in the median, and nine in ten by under 70."}, "notes": ["The undoped values hang on the gap, and the coefficient above all on the assumption that electrons and holes have the same relaxation time. At 300 K they hold only for a perfect crystal, since a real one's defects can outnumber so few carriers.", "Each mass is that of one parabolic band with as many holes and the same conductivity or Seebeck coefficient. Those are of the holes alone, and count the undoped crystal's own among them.", "While one sign of carrier conducts, the coefficient depends on how the relaxation time changes with energy, and not on its length. The second set of values has scattering in proportion to the density of states, which in doped crystals missed measurements by more, nearly always falling short, and sometimes had the wrong sign.", "Doping only moves the Fermi level in the static crystal's bands, which is crude at 10²¹ per cm³. Phonon drag and polarons are left out, and whether the crystal can be so doped or so heated isn't calculated."], "caution": "Some of these results are doubtful; see the notes after them.", "structure": {"cell": {"a": 4.653, "b": 4.427, "c": 12.048}, "sites": [["La", "2a", 0, 0, 0], ["In", "2b", 0.5, 0, 0.1981], ["Te", "2a", 0, 0, 0.7104], ["Te", "2b", 0.5, 0, 0.4344]], "relaxed_in": "r²SCAN+rVV10", "starting_structure": "a calculated one from the Alexandria database"}, "values": {"net_doping_per_cm3": [1e+18, 1e+19, 1e+20, 1e+21], "seebeck_coefficient_microvolt_per_K": {"300 K": [414, 223, 84, null], "600 K": [164, 311, 142, null], "900 K": [-53, 199, 189, 84]}, "seebeck_coefficient_with_scattering_by_density_of_states_microvolt_per_K": {"300 K": [365, 174, 56, null], "600 K": [192, 255, 98, null], "900 K": [17, 188, 129, 7]}, "seebeck_coefficient_by_axis_microvolt_per_K": {"a": {"300 K": [414, 221, 76, null], "600 K": [33, 299, 136, null], "900 K": [-148, 124, 185, 90]}, "b": {"300 K": [415, 225, 91, null], "600 K": [323, 322, 147, null], "900 K": [84, 271, 190, 78]}, "c": {"300 K": [408, 218, 79, null], "600 K": [310, 314, 148, null], "900 K": [70, 269, 204, 91]}}, "conductivity_over_relaxation_time_1e18_per_ohm_m_s": {"300 K": [0.082, 0.84, 8.9, null], "600 K": [0.16, 0.88, 8.9, null], "900 K": [0.98, 1.2, 8.7, 73]}, "conductivity_over_relaxation_time_by_axis_1e18_per_ohm_m_s": {"a": {"300 K": [0.12, 1.2, 12, null], "600 K": [0.26, 1.2, 12, null], "900 K": [1.7, 1.8, 11, 98]}, "b": {"300 K": [0.12, 1.2, 14, null], "600 K": [0.19, 1.3, 14, null], "900 K": [1.1, 1.7, 13, 100]}, "c": {"300 K": [0.014, 0.14, 1.4, null], "600 K": [0.022, 0.14, 1.4, null], "900 K": [0.12, 0.19, 1.5, 16]}}, "undoped_seebeck_coefficient_microvolt_per_K": {"300 K": -374, "600 K": -169, "900 K": -91}, "undoped_seebeck_coefficient_with_scattering_by_density_of_states_microvolt_per_K": {"300 K": -243, "600 K": -86, "900 K": -14}, "undoped_seebeck_coefficient_by_axis_microvolt_per_K": {"a": {"300 K": -546, "600 K": -283, "900 K": -179}, "b": {"300 K": 29, "600 K": 50, "900 K": 45}, "c": {"300 K": 25, "600 K": 33, "900 K": 29}}, "undoped_conductivity_over_relaxation_time_1e18_per_ohm_m_s": {"300 K": 0.0011, "600 K": 0.15, "900 K": 0.99}, "undoped_conductivity_over_relaxation_time_by_axis_1e18_per_ohm_m_s": {"a": {"300 K": 0.0022, "600 K": 0.3, "900 K": 1.8}, "b": {"300 K": 0.00085, "600 K": 0.14, "900 K": 1.1}, "c": {"300 K": 0.00011, "600 K": 0.016, "900 K": 0.12}}, "undoped_carriers_of_each_sign_per_cm3": {"300 K": 3800000000000000.0, "600 K": 6.1e+17, "900 K": 4.7e+18}, "fermi_level_below_the_valence_band_top_eV": {"300 K": [-0.06, 0.01, 0.14, null], "600 K": [-0.16, -0.05, 0.12, null], "900 K": [-0.18, -0.11, 0.09, 0.49]}, "conductivity_mass_in_electron_masses": {"300 K": [0.34, 0.34, 0.32, null], "600 K": [0.33, 0.33, 0.32, null], "900 K": [0.32, 0.32, 0.32, 0.39]}, "seebeck_mass_in_electron_masses": {"300 K": [0.54, 0.54, 0.63, null], "600 K": [0.58, 0.59, 0.61, null], "900 K": [0.62, 0.62, 0.64, 0.98]}, "highest_power_factor_over_relaxation_time_1e10_W_per_m_K2_s": {"300 K": 6.7, "600 K": 26, "900 K": 52}, "doping_at_that_power_factor_per_cm3": {"300 K": 9e+20, "600 K": 1e+21, "900 K": 1e+21}, "seebeck_coefficient_at_that_power_factor_microvolt_per_K": {"300 K": 31, "600 K": 60, "900 K": 84}, "with_a_coefficient_of_at_least_100_microvolt_per_K": {"highest_power_factor_over_relaxation_time_1e10_W_per_m_K2_s": {"300 K": 6.2, "600 K": 18, "900 K": 42}, "doping_at_that_power_factor_per_cm3": {"300 K": 7e+19, "600 K": 1e+20, "900 K": 5e+20}, "seebeck_coefficient_at_that_power_factor_microvolt_per_K": {"300 K": 100, "600 K": 127, "900 K": 100}}, "gap_of_these_bands_eV": 0.41}, "ground_state": {"method": "r²SCAN+rVV10", "program": "dft", "energy_above_hull_meV_per_atom": 0, "magnetic_order": "none"}, "notes_on_the_results": {"notes": ["The bands are r²SCAN's, corrected by a fit to HSE06's own levels at 54 k-points. Near the edges the fit misses a point that is left out of it by about 7 meV, on average.", "The bands have a gap of 0.41 eV, against a gap of 0.29 eV in r²SCAN with spin–orbit coupling. HSE06 places f bands only roughly, so these results would be unreliable if the narrow f bands of La lay near a band edge, which this calculation doesn't tell.", "Within 0.3 eV of their top, the valence bands have maxima at a point near k = (0.48, 0, 1) (one valley, in one spin–orbit branch) and at a point near k = (0, 0.46, 0) (2 valleys, in one spin–orbit branch, 0.21 eV lower). Here k is in the reciprocal axes of the conventional cell. Valleys with a barrier of under 15 meV between them count as one. Where the coupling parts the spins, a valley that is named for a point may lie beside it. Where two bands cross, the interpolation can make the crossing look like a valley.", "The sums count the calculated bands' states within 1.2 eV of the band edges, with BoltzTraP2's limit on the Fermi function's argument (fd._FD_XMAX) set to 60. For the second set, our script finds the mean squared velocity at each energy in bins of 0.005 meV, on up to eight randomly shifted k-meshes.", "BoltzTraP2 interpolated the bands from 762 k-points that symmetry leaves distinct, and misses further points near the edges by about 1 meV. As a check, the sums were repeated with those further points in the interpolation, with other random shifts. That changes the given tables of Seebeck coefficients and conductivities by 2% or less, with a coefficient's size taken as at least 86 μV/K and at most 500.", "The undoped crystal's own electrons and holes change the coefficient by 10 μV/K or more up to 10¹⁸ per cm³ at 600 K and up to 10¹⁹ at 900 K, and the second set's often at heavier doping and lower temperature too. Those values, of which some even have their sign reversed, hang on the gap, and on giving electrons and holes the same relaxation time.", "A null Seebeck coefficient at one doping is where the Fermi level would lie over 0.5 eV beyond the gap, which wasn't calculated.", "The values without an axis are for grains of all orientations side by side. It can conduct under 5% as well along c as it does at best, so the coefficient there is of little use, and a few carriers of the other sign can set it.", "The highest power factor is sought among the dopings of 10¹⁷ to 10²¹ per cm³ that give the coefficient the carriers' own sign, and leave the Fermi level within 0.5 eV of the gap. At 300, 600 and 900 K it is still rising at one of those limits. At 300, 600 and 900 K its coefficient is under 100 μV/K in size, so the carriers' own conduction of heat would leave a poor thermoelectric.", "The remaining notes are on the crystal's structure and ground state.", "In r²SCAN+rVV10, a gap as narrow as this crystal's is often half the real one, or less."]}, "run_times": {"this_property": ["r²SCAN single point, 2 runs (4 atoms): 7 s (72 k-points) and 12 s (324 k-points) on 4 vCPUs (AMD EPYC).", "r²SCAN single point with band energies, 4 runs (4 atoms, 200 k-points): from 8 s (bands at 7 k-points) to 20 s (bands at 192 k-points) on 4 vCPUs (AMD EPYC), summing to 48 s.", "r²SCAN+SOC single point with band energies, 6 runs (4 atoms, 160 k-points): from 11 s (bands at 70 k-points) to 21 s (bands at 128 k-points) on 16 vCPUs (AMD EPYC), summing to 1.7 min.", "r²SCAN+SOC single point with band energies, 4 runs (4 atoms, 160 k-points): from 21 s (bands at 12 k-points) to 50 s (bands at 35 k-points) on 4 vCPUs, summing to 2.3 min.", "Gaussian-process model of a hybrid's correction to the bands, 3 runs: 3 to 4 s each on 4 vCPUs (Intel Xeon), summing to 10 s.", "HSE06+SOC single point with band energies, 2 runs (4 atoms, 75 k-points, light settings): 40 s (bands at 16 k-points) and 69 s (bands at 20 k-points) on 16 vCPUs (AMD EPYC).", "BoltzTraP2, band interpolation and Boltzmann transport, 2 runs (4 atoms, 6 bands): 53 s (762 irreducible k-points) and 64 s (794 irreducible k-points) on 4 vCPUs (AMD EPYC).", "BoltzTraP2, band interpolation and search for valleys (4 atoms, 6 bands, 762 irreducible k-points): 32 s on 4 vCPUs (Intel Xeon).", "Together these used 81 vCPU-minutes."]}}